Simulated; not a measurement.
{"formula": "TaAu5", "space_group": "P4/mmm", "property": "electric field gradients and quadrupole couplings", "method": {"name": "r²SCAN", "program": "dft", "known_error": "In our tests on 74 crystals, 83 quadrupole couplings of various elements lay typically 10% from the measured ones, and within 25% four times in five, though small ones can be far off."}, "notes": ["Spin–orbit coupling is left out, which can move the gradients at and beside Ta and Au. In our tests it moved some heavy elements' by next to nothing, and Bi's in Bi₂Se₃ by over half."], "caution": "Some of these results are doubtful; see the notes after them.", "structure": {"cell": {"a": 2.935, "c": 12.18}, "sites": [["Ta", "1a", 0, 0, 0], ["Au", "1d", 0.5, 0.5, 0.5], ["Au", "2g", 0, 0, 0.3322], ["Au", "2h", 0.5, 0.5, 0.1604]], "relaxed_in": "r²SCAN", "starting_structure": "a calculated one from the Alexandria database"}, "values": {"sites": null}, "ground_state": {"method": "r²SCAN", "program": "dft", "energy_above_hull_meV_per_atom": 4, "magnetic_order": "none"}, "notes_on_the_results": {"notes": ["The gradients are for atoms at rest. Vzz is the tensor's principal value of largest size, in 10²¹ V/m², and η its asymmetry. C_Q is the size of eQVzz/h, for ¹⁹⁷Au, which has spin 3/2 and Q = +547 mb (Stone, IAEA, INDC(NDS)-0833, 2021). A site's number counts its element's sites in the structure's order. None is given as a value, since a gradient at Au didn't settle.", "The gradient at Au1 didn't settle, since its Vzz of about +0.15 changes by 0.16 on a coarser mesh of k-points.", "At Au2, Vzz = +2.25 along c and η = 0, so ¹⁹⁷Au has C_Q = 29.8 MHz and its NQR line at 14.9 MHz.", "At Au3, Vzz = −9.21 along c and η = 0, so ¹⁹⁷Au has C_Q = 122 MHz and its NQR line at 60.9 MHz.", "By Löwdin's projections, Au2's d orbitals hold 9.78 electrons, and dxy + dx²−y² − (dxz + dyz)/2 − dz² is +0.01, with z along the axis of Vzz; Au3's d orbitals hold 9.60 electrons, and dxy + dx²−y² − (dxz + dyz)/2 − dz² is +0.04, with z along the axis of Vzz. These counts move charge from anions to cations, so they compare only between sites with like neighbours, and to about 0.03 electron. A positive imbalance makes Vzz more positive, but uneven p orbitals, which aren't counted, often outweigh it.", "Vzz at other sites: Ta +13.0.", "At another element's site that isn't called unsure, a coarser mesh of k-points may change the gradient by up to a quarter, or by 0.04 × 10²¹ V/m² where it is small."]}, "run_times": {"this_property": ["r²SCAN single point with electric field gradients (6 atoms, 3,920 k-points, 800 eV cutoff): 32 s on 16 vCPUs (AMD EPYC).", "r²SCAN single point with electric field gradients (6 atoms, 1,800 k-points, 800 eV cutoff): 59 s on 4 vCPUs (AMD EPYC).", "r²SCAN single point (6 atoms, 864 k-points): 17 s on 4 vCPUs (AMD EPYC).", "Together these used 14 vCPU-minutes."]}}